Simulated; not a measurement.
{"series": "Loss of L from BMe3L as a neutral molecule, in the gas", "what_changes": "the ligand L", "about": "These values are gathered from the members' own records, and the series may have further members that aren't given here. A pair of members is compared in the methods that have both. The methods disagree on it if two put it in opposite orders, each by more than any stated margin, and it's otherwise too close to tell if one is within that margin. Signs are counted likewise. A percentage is null where the mean size is within the margin. Agreement between methods doesn't show that they're right.", "quantities": [{"quantity": "the reaction's enthalpy at 298 K, in kJ/mol", "methods_and_checks": ["Single points, in Gaussian bases, on PBE0-D3(BJ) structures, with shared vibrational and spin–orbit terms. CCSD(T) is in a triple-zeta basis, with MP2's correction to quadruple zeta. A member may never have been made. The check that follows covers only the members that are marked as within it. On 25 measured binding enthalpies of neutral ligands (mostly CO on transition metals, and amines and ethers on group 13), ωB97M-V is off by a mean of 13 kJ/mol (12%), and misses the marks that were set beforehand."], "members": [{"member": "BMe3(C2H4) (L = C2H4, ethylene)", "note": "It's within the check. In the lowest form found, C2H4 is only loosely held, over 1.3 times the sum of the covalent radii from the centre.", "ωB97M-V": 4.3, "PBE0-D3(BJ)": 4.4, "r²SCAN-D4": 4.4, "ωB97M(2)": 3.2, "CCSD(T)": 4.5}, {"member": "BMe3(CO) (L = CO, carbonyl)", "note": "It's within the check.", "ωB97M-V": 3.1, "PBE0-D3(BJ)": 32.7, "r²SCAN-D4": 35.4, "ωB97M(2)": 6.7, "CCSD(T)": 3.3}, {"member": "BMe3(PH3) (L = PH3, phosphine)", "note": "It's within the check.", "ωB97M-V": 3.9, "PBE0-D3(BJ)": 20.8, "r²SCAN-D4": 13.4, "ωB97M(2)": 8.9, "CCSD(T)": 9.6}, {"member": "BMe3(PMe3) (L = PMe3, trimethylphosphine)", "note": "It's within the check.", "ωB97M-V": 68.1, "PBE0-D3(BJ)": 84.4, "r²SCAN-D4": 76.3, "ωB97M(2)": 71.8, "CCSD(T)": 72.7}, {"member": "BMe3(AsH3) (L = AsH3, arsine)", "note": "It's within the check. In the lowest form found, AsH3 is only loosely held, over 1.3 times the sum of the covalent radii from the centre.", "ωB97M-V": 3.8, "PBE0-D3(BJ)": 4.6, "r²SCAN-D4": 3.1, "ωB97M(2)": 2.9, "CCSD(T)": 4.6}, {"member": "BMe3(NH3) (L = NH3, ammine)", "note": "It's within the check.", "ωB97M-V": 55.0, "PBE0-D3(BJ)": 61.9, "r²SCAN-D4": 56.7, "ωB97M(2)": 58.9, "CCSD(T)": 60.0}, {"member": "BMe3(NH2Me) (L = NH2Me, methylamine)", "note": "It's within the check.", "ωB97M-V": 72.9, "PBE0-D3(BJ)": 77.6, "r²SCAN-D4": 73.4, "ωB97M(2)": 77.6, "CCSD(T)": 79.7}, {"member": "BMe3(NHMe2) (L = NHMe2, dimethylamine)", "note": "It's within the check.", "ωB97M-V": 76.8, "PBE0-D3(BJ)": 77.8, "r²SCAN-D4": 74.2, "ωB97M(2)": 82.1, "CCSD(T)": 85.5}, {"member": "BMe3(NMe3) (L = NMe3, trimethylamine)", "note": "It's within the check.", "ωB97M-V": 70.2, "PBE0-D3(BJ)": 66.4, "r²SCAN-D4": 63.8, "ωB97M(2)": 75.8, "CCSD(T)": 80.1}, {"member": "BMe3(NCMe) (L = NCMe, acetonitrile)", "note": "It's within the check. ", "ωB97M-V": 11.1, "PBE0-D3(BJ)": 24.9, "r²SCAN-D4": 22.7, "ωB97M(2)": 15.9, "CCSD(T)": 16.1}, {"member": "BMe3(OH2) (L = OH2, aqua)", "note": "It's within the check.", "ωB97M-V": 7.9, "PBE0-D3(BJ)": 7.7, "r²SCAN-D4": 9.1, "ωB97M(2)": 8.3, "CCSD(T)": 8.8}, {"member": "BMe3(OMe2) (L = OMe2, dimethyl ether)", "note": "It's within the check.", "ωB97M-V": 21.2, "PBE0-D3(BJ)": 15.9, "r²SCAN-D4": 17.3, "ωB97M(2)": 23.1, "CCSD(T)": 26.1}, {"member": "BMe3(thf) (L = thf, tetrahydrofuran)", "note": "It's within the check.", "ωB97M-V": 33.1, "PBE0-D3(BJ)": 27.7, "r²SCAN-D4": 28.9, "ωB97M(2)": 34.9, "CCSD(T)": 37.6}, {"member": "BMe3(SMe2) (L = SMe2, dimethyl sulfide)", "note": "It's within the check.", "ωB97M-V": 30.3, "PBE0-D3(BJ)": 40.1, "r²SCAN-D4": 35.3, "ωB97M(2)": 33.8, "CCSD(T)": 35.5}], "agreement": {"margin": 4.0, "all methods": {"on_each_member's_sign": {"agree": 10, "disagree": 0, "too_close_to_tell": 4}, "on_each_pair's_order": {"agree": 67, "disagree": 10, "too_close_to_tell": 14}}, "PBE0-D3(BJ) against ωB97M-V": {"on_each_member's_sign": {"agree": 11, "disagree": 0, "too_close_to_tell": 3}, "on_each_pair's_order": {"agree": 68, "disagree": 8, "too_close_to_tell": 15}, "mean_difference": 6.09, "mean_absolute_difference_as_percent_of_the_mean_size": 24.8, "mean_absolute_difference_in_changes_between_members_as_percent_of_their_mean_size": 34.1}, "r²SCAN-D4 against ωB97M-V": {"on_each_member's_sign": {"agree": 11, "disagree": 0, "too_close_to_tell": 3}, "on_each_pair's_order": {"agree": 69, "disagree": 5, "too_close_to_tell": 17}, "mean_difference": 3.74, "mean_absolute_difference_as_percent_of_the_mean_size": 19.0, "mean_absolute_difference_in_changes_between_members_as_percent_of_their_mean_size": 29.5}, "ωB97M(2) against ωB97M-V": {"on_each_member's_sign": {"agree": 10, "disagree": 0, "too_close_to_tell": 4}, "on_each_pair's_order": {"agree": 77, "disagree": 0, "too_close_to_tell": 14}, "mean_difference": 3.01, "mean_absolute_difference_as_percent_of_the_mean_size": 10.0, "mean_absolute_difference_in_changes_between_members_as_percent_of_their_mean_size": 7.6}, "CCSD(T) against ωB97M-V": {"on_each_member's_sign": {"agree": 11, "disagree": 0, "too_close_to_tell": 3}, "on_each_pair's_order": {"agree": 78, "disagree": 0, "too_close_to_tell": 13}, "mean_difference": 4.46, "mean_absolute_difference_as_percent_of_the_mean_size": 13.5, "mean_absolute_difference_in_changes_between_members_as_percent_of_their_mean_size": 10.2}}}, {"quantity": "the length of the bond that breaks, in Å", "methods_and_checks": ["Relaxed in PBE0-D3(BJ), in the DFT code. On 33 measured gas-phase bond lengths, PBE0-D3(BJ) is off by a mean of 0.009 Å (0.5%), and passes the marks that were set beforehand."], "members": [{"member": "BMe3(CO) (L = CO, carbonyl)", "PBE0-D3(BJ)": 1.552}, {"member": "BMe3(PH3) (L = PH3, phosphine)", "PBE0-D3(BJ)": 2.006}, {"member": "BMe3(PMe3) (L = PMe3, trimethylphosphine)", "PBE0-D3(BJ)": 1.961}, {"member": "BMe3(NH3) (L = NH3, ammine)", "PBE0-D3(BJ)": 1.67}, {"member": "BMe3(NH2Me) (L = NH2Me, methylamine)", "PBE0-D3(BJ)": 1.669}, {"member": "BMe3(NHMe2) (L = NHMe2, dimethylamine)", "PBE0-D3(BJ)": 1.688}, {"member": "BMe3(NMe3) (L = NMe3, trimethylamine)", "PBE0-D3(BJ)": 1.724}, {"member": "BMe3(NCMe) (L = NCMe, acetonitrile)", "PBE0-D3(BJ)": 1.594}, {"member": "BMe3(OH2) (L = OH2, aqua)", "PBE0-D3(BJ)": 1.843}, {"member": "BMe3(OMe2) (L = OMe2, dimethyl ether)", "PBE0-D3(BJ)": 1.829}, {"member": "BMe3(thf) (L = thf, tetrahydrofuran)", "PBE0-D3(BJ)": 1.746}, {"member": "BMe3(SMe2) (L = SMe2, dimethyl sulfide)", "PBE0-D3(BJ)": 2.051}]}]}